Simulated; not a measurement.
{"formula": "MnPtZn2", "space_group": "I4/mmm", "property": "altermagnetism and spin splitting", "method": {"name": "r²SCAN", "program": "dft", "known_error": "Its classing of a given order agreed with a second analysis for all 137 antiferromagnets in our tests, so it is as sure as the calculated order and structure."}, "notes": ["In the calculated order, spins are opposed in half of the Mn–Mn pairs at 3.86 Å and in half at 4.69 Å. The real crystal's pattern can be another.", "The values leave out spin–orbit coupling.", "The remaining notes are on the crystal's structure and ground state.", "r²SCAN can give a metal moments that are too large, or that the real one lacks, and can choose the wrong order."], "caution": "The crystal's structure or ground state is in some doubt; see the notes after the results.", "values": {"is_altermagnet": false, "largest_spin_moment_within_a_sphere_μB": 3.97}, "structure": {"cell": {"a": 3.856, "c": 7.634}, "sites": [["Mn", "2a", 0, 0, 0], ["Pt", "2b", 0, 0, 0.5], ["Zn", "4d", 0, 0.5, 0.25]], "relaxed_in": "r²SCAN", "starting_structure": "a calculated one from the Open Quantum Materials Database"}, "ground_state": {"method": "r²SCAN", "program": "dft", "energy_above_hull_meV_per_atom": 0, "magnetic_order": "antiferromagnetic"}, "notes_on_the_results": {"notes": ["It isn't an altermagnet, since a translation takes one spin's atoms to the other's, which makes the two spins' bands the same at every k-point. None of the orders that were searched is one.", "The remaining notes are on the crystal's structure and ground state.", "In its magnetic order, a distortion strains the crystal by up to 1.8%, which is averaged out in the structure that is given."]}}